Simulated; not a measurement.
{"formula": "Rb2GeSe3", "space_group": "C2/m", "property": "spin–orbit splittings at the band edges", "method": {"name": "r²SCAN with spin–orbit coupling", "program": "dft", "known_error": "In our tests on 11 semiconductors with no atom heavier than tellurium, r²SCAN's split-off energies were typically 5% under the measured ones (in Carrier and Wei, arXiv:cond-mat/0403409), while its gaps are usually too narrow, and its spin splittings have had only one test against measurement (Sakano et al., arXiv:1205.3005)."}, "notes": ["The bands, and so the gap, were made self-consistent with spin–orbit coupling, with no atom moved.", "The crystal has an inversion, which with time reversal keeps every level twofold, so no band's spins are split.", "Coordinates of k are in the reciprocal axes of the conventional cell.", "The remaining notes are on the crystal's structure and ground state.", "The gap in r²SCAN+rVV10 is typically 20 to 30% too narrow, by our tests."], "structure": {"cell": {"a": 13.769, "b": 7.11, "c": 9.937, "beta": 124.15}, "sites": [["Rb", "4i", 0.0867, 0, 0.368], ["Rb", "4i", 0.3062, 0, 0.1795], ["Ge", "4i", 0.3801, 0, 0.8129], ["Se", "4g", 0, 0.2483, 0], ["Se", "4i", 0.1986, 0, 0.7725], ["Se", "4i", 0.3898, 0, 0.5894]], "relaxed_in": "r²SCAN+rVV10", "starting_structure": "a calculated one from the Materials Project"}, "values": {"r²SCAN_gap_without_the_coupling_eV": 1.84, "r²SCAN_gap_with_the_coupling_eV": 1.83, "valence_top_at": "Γ", "conduction_bottom_at": "zone-boundary point k = (1, 0, −0.5)", "valence_spin_splitting_meV": 0, "valence_spin_splitting_coefficient_α_eV_Å": 0, "conduction_spin_splitting_meV": 0, "conduction_spin_splitting_coefficient_α_eV_Å": 0}, "ground_state": {"method": "r²SCAN+rVV10", "program": "dft", "energy_above_hull_meV_per_atom": 0, "magnetic_order": "none"}, "notes_on_the_results": {"notes": ["Without the coupling, neither edge is a threefold level that lies clear of the other bands, so no split-off energy is given."]}, "run_times": {"this_property": ["r²SCAN single point, 2 runs (12 atoms): 10 s (30 k-points) and 24 s (108 k-points) on 4 vCPUs (AMD EPYC).", "r²SCAN single point with band energies (12 atoms, 30 k-points, bands at 73 k-points): 10 s on 16 vCPUs (AMD EPYC).", "r²SCAN single point with band energies, 2 runs (12 atoms, 30 k-points): 12 s (bands at 11 k-points) and 13 s (bands at 22 k-points) on 4 vCPUs (AMD EPYC).", "r²SCAN+SOC single point with band energies (12 atoms, 30 k-points, with a search for the band edges over many further k-points): 22 s on 16 vCPUs (AMD EPYC).", "Together these used 12 vCPU-minutes."]}}